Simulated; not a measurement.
{"formula": "ZnTa2O6", "space_group": "Pbcn", "property": "surface energy and band edges", "of": {"face": "(0 1 0)", "termination": "2 O, with Ta at 0.35 Å beneath it as cut"}, "method": {"name": "r²SCAN on a slab, with HSE06 for the band edges that are marked so", "program": "dft", "known_error": "In our tests on ten faces, ionisation energies were on average 0.4 eV off in HSE06 and 0.8 in r²SCAN, and up to 1.1 and 1.7 too low (MgO), and seven faces' affinities 0.3 and 0.4 eV off on average, and up to 0.9 and 1.2; the surface energy is untested."}, "notes": ["The band edges are the crystal's own, and leave out the face's states in the gap.", "The cut breaks 16.8 Ta–O (2.08 Å) bonds per nm², for the two new faces together.", "The slab is bare and stoichiometric. A learned potential (PET-OMat) chose its cut and starting positions, from which r²SCAN relaxed it, with its middle held. A reconstruction may have been missed.", "The values leave out spin–orbit coupling.", "The remaining notes are on the crystal's structure and ground state.", "In a wide-gap oxide of Ti, V, Nb, Ta, Mo or W, the gap in r²SCAN is typically 0 to 15% below the measured edge of absorption, by our tests."], "structure": {"cell": {"a": 4.707, "b": 17.119, "c": 5.059}, "sites": [["Zn", "4c", 0, 0.1022, 0.25], ["Ta", "4c", 0, 0.444, 0.25], ["Ta", "4c", 0, 0.7802, 0.25], ["O", "8d", 0.2187, 0.4646, 0.5719], ["O", "8d", 0.2299, 0.1286, 0.5987], ["O", "8d", 0.239, 0.2106, 0.0738]], "relaxed_in": "r²SCAN", "starting_structure": "a measured one from the Crystallography Open Database", "slab": {"atoms": 72, "thickness_A": 34.2, "surface_cell": {"a": 4.71, "b": 5.06, "gamma": 90.0}}}, "values": {"surface_energy_J_per_m2": 1.28, "ionisation_energy_eV": 8.33, "electron_affinity_eV": 4.8, "ionisation_energy_hse06_eV": 9.17, "electron_affinity_hse06_eV": 4.48, "gap_at_face_eV": 3.11, "filled_surface_states_above_valence_top_eV": 0.31, "empty_surface_states_below_conduction_bottom_eV": 0.1, "tensile_surface_stress_averaged_over_directions_N_per_m": 2.2, "outer_atoms_move_out_from_slab_middle_A": {"O": 0.08}}, "ground_state": {"method": "r²SCAN", "program": "dft", "energy_above_hull_meV_per_atom": 0, "magnetic_order": "none"}, "run_times": {"this_property": ["The learned potential PET-OMat, first guess at the structure, which DFT may not use (36 atoms): 11 s on 4 vCPUs (AMD EPYC).", "The learned potential PET-OMat, screening and relaxations of candidate slabs, 4 runs: from 2.4 min (at most 128 atoms, 1 face) to 14 min (at most 128 atoms, 10 faces) on 16 vCPUs (AMD EPYC), summing to 33 min.", "r²SCAN relaxation in a fixed cell, 8 runs (cell with vacuum): from 17 s (36 atoms, 16 k-points, 8 steps) to 2.6 min (216 atoms, 3 k-points, 6 steps) on 16 vCPUs (AMD EPYC), summing to 10 min.", "r²SCAN single point, 11 runs (cell with vacuum): from 12 s (36 atoms, 20 k-points) to 76 s (216 atoms, 3 k-points) on 16 vCPUs (AMD EPYC), summing to 7.8 min.", "r²SCAN single point, 4 runs (36 atoms): from 14 s (9 k-points, cell with vacuum) to 22 s (50 k-points) on 4 vCPUs (AMD EPYC), summing to 75 s.", "r²SCAN single point with band energies, 4 runs (cell with vacuum): from 58 s (72 atoms, 20 k-points, bands at 38 k-points) to 3.0 min (216 atoms, 3 k-points, bands at 11 k-points) on 16 vCPUs (AMD EPYC), summing to 8.3 min.", "r²SCAN single point with band energies (36 atoms, 18 k-points, bands at 1 k-point): 13 s on 4 vCPUs (AMD EPYC).", "HSE06 single point with band energies (36 atoms, 18 k-points, bands at 5 k-points): 48 s on 16 vCPUs (AMD EPYC).", "HSE06 single point, 2 runs (144 atoms, 2 k-points, cell with vacuum): 62 min to 2.3 h each on 32 vCPUs (Intel Xeon).", "HSE06 single point, 2 runs (cell with vacuum): 3.1 min (36 atoms, 9 k-points) and 85 min (108 atoms, 3 k-points) on 16 vCPUs (AMD EPYC).", "Together these used 147 vCPU-hours.", "These runs were for 4 cuts of its faces together."]}}